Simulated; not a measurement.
{"formula": "KMnAsCl6", "space_group": "P312", "property": "Bader charges", "method": {"name": "r²SCAN+U+rVV10 (U = 1.7 eV on Mn), with Bader's analysis of the density", "program": "our DFT code", "known_error": "In our tests on over 100 crystals, our DFT code's and VASP's mean charges of an element differed by 0.01 e in the median, and by about 0.3 e at most, in perchlorates, where our DFT code's match a calculation with all the electrons."}, "notes": ["A Bader charge is not an oxidation state: in a salt it's usually smaller, and in an alloy it also counts how the atoms share the space.", "Our own script averages the atoms' charges, and gives any maximum of the density on a bond between two like atoms of a non-metal or metalloid to those atoms.", "The remaining notes are on the crystal's structure and ground state.", "In our tests on five chlorides and bromides, the gap in r²SCAN with a U was up to 1.5 eV too narrow.", "r²SCAN+U+rVV10 can choose the wrong magnetic order, or give one to a crystal that really has none."], "caution": "The crystal's structure or ground state is in some doubt; see the notes after the results.", "structure": {"cell": {"a": 6.531, "c": 6.679}, "sites": [["K", "1a", 0, 0, 0], ["Mn", "1d", "1/3", "2/3", 0.5], ["As", "1f", "2/3", "1/3", 0.5], ["Cl", "6l", 0.3725, 0.0036, 0.7159]], "relaxed_in": "r²SCAN+U+rVV10 (U = 1.7 eV on Mn)", "starting_structure": "a calculated one from the Alexandria database"}, "values": {"mean_charges_e": {"K": 0.87, "Mn": 1.46, "As": 1.38, "Cl": -0.62}, "mean_basin_volumes_Å3": {"K": 21.5, "Mn": 11.3, "As": 14.0, "Cl": 32.5}}, "ground_state": {"method": "r²SCAN+U+rVV10", "program": "our DFT code", "energy_above_hull_meV_per_atom": 57, "magnetic_order": "antiferromagnetic", "kind_of_order_is_decided_in_this_method": false}, "notes_on_the_results": {"notes": ["The basins leave out 2% of the cell, where the density is under 0.001 electrons per bohr³.", "The remaining notes are on the crystal's structure and ground state.", "The magnetic order is undecided, since the lowest states are too close to rank with confidence.", "The gap depends on the order: in r²SCAN+U+rVV10 and on the same k-points, another state, with a net moment of 5.0 μB per formula unit, has a gap that is 0.05 eV narrower."]}, "run_times": {"this_property": ["Our DFT code, r²SCAN+U+rVV10 single point with Bader charges (18 atoms, 96 k-points, spin-polarised): 64 s on 16 vCPUs (Intel Xeon)."]}}